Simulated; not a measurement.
{"formula": "Sc2WO6", "space_group": "P321", "property": "refractive index and optical absorption", "method": {"name": "r²SCAN by independent particles, moved to HSE06's gap, without excitons, local fields, phonons or spin–orbit coupling", "program": "dft", "known_error": "In our tests on 54 crystals with direct gaps over 1.2 eV, it missed the refractive index measured below the gap by 3% on average, while Abbe numbers were about a quarter too high, and absorption near the edge was often only half the measured."}, "notes": ["If p, d or f levels of W form a band edge, spin–orbit coupling mixes them, which can brighten a weak or forbidden transition, though not one that parity forbids.", "The onsets share the error of HSE06's gap. In our tests on 35 oxides of early transition metals to which it gave over 4 eV, HSE06's gap was always wider than the measured one, mostly an edge of absorption, by 1.0 eV on average.", "The remaining notes are on the crystal's structure and ground state.", "In a wide-gap oxide of Ti, V, Nb, Ta, Mo or W, the gap in r²SCAN is typically 0 to 15% below the measured edge of absorption, by our tests."], "values": {"refractive_index_at_long_wavelengths": 2.17, "electronic_permittivity": 4.72, "refractive_index_at_589_nm": 2.24, "refractive_index_at_589_nm_by_polarisation": {"across c": 2.25, "along c": 2.21}, "birefringence_at_long_wavelengths": 0.04, "birefringence_at_589_nm": 0.039, "abbe_number": 25, "onset_of_direct_absorption_at_1_per_μm_eV": 4.67, "onset_above_band_gap_eV": 0.12, "onset_of_direct_absorption_at_10_per_μm_eV": 4.83, "direct_absorption_at_589_nm_per_μm": 0, "efficiency_of_an_ideal_solar_cell_0.5_μm_thick_by_direct_absorption_percent": 0.0}, "structure": {"cell": {"a": 8.737, "c": 4.773}, "sites": [["Sc", "3e", 0.3665, 0, 0], ["Sc", "3f", 0.7027, 0, 0.5], ["W", "1a", 0, 0, 0], ["W", "2d", "1/3", "2/3", 0.4995], ["O", "6g", 0.0891, 0.2094, 0.2226], ["O", "6g", 0.1245, 0.5805, 0.2746], ["O", "6g", 0.2229, 0.4568, 0.7248]], "relaxed_in": "r²SCAN", "starting_structure": "a guess, made by putting other elements into another crystal's structure, and relaxing or resizing it with learned potentials"}, "ground_state": {"method": "r²SCAN", "program": "dft", "energy_above_hull_meV_per_atom": 0, "magnetic_order": "none"}, "notes_on_the_results": {"notes": ["Every transition is moved up by 1.05 eV, which makes the least direct gap 4.67 eV, as in HSE06. The band gap in HSE06 is 4.55 eV, and without phonons nothing is absorbed between the two.", "The transition across r²SCAN's least direct gap, at Γ, is weak: its Kane energy 2|p|²/m is 0.41 eV, as a mean over polarisations (0.00 across c and 1.2 along c). The first transition at that point whose mean Kane energy is 1 eV or more lies 0.68 eV higher.", "The polarisations' onsets lie close together: their spread, from where one reaches 1 per μm to where all do, is 0.05 eV.", "Up to 12 eV, the mean ε₂, smoothed, has peaks of 7.5 at 6.0 eV, 5.9 at 7.3 eV, 5.2 at 10.0 eV and 4.5 at 11.4 eV."]}, "run_times": {"this_property": ["HSE06 single point with band energies (27 atoms, 36 k-points, bands at 2 k-points): 48 s on 16 vCPUs (AMD EPYC).", "r²SCAN single point with independent-particle optics, 2 runs (27 atoms, 72 k-points): 48 s (1 k-point for the optics, 89 empty bands) and 22 min (118 empty bands) on 4 vCPUs (AMD EPYC).", "Together these used 1.8 vCPU-hours."]}}